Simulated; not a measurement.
{"material": "HfO2 with Lu on 6.25% of the cation sites and Ta on 6.25% of the cation sites, stress-free", "series": ["Fluorite oxides with 2 Lu on cation sites and 2 Ta on cation sites, in a cell of 32 formula units, stress-free: the host changes", "HfO2 with 2 X on cation sites and 2 Ta on cation sites, in a cell of 32 formula units, stress-free: the element X changes", "HfO2 with n Lu on cation sites and n Ta on cation sites, in a cell of 32 formula units, stress-free: the number n changes"], "method": "Plane-wave PAW DFT in our DFT code, with static nuclei, in a neutral periodic cell of 32 formula units, Hf28Lu2Ta2O64. Structures were searched with the learned potential PET-MAD, which also proposed the steps, and relaxed on r²SCAN+rVV10's forces at the k-point (¼, ¼, ¼). Values in r²SCAN, PBEsol and LDA are each relaxed again in that functional, on its own lattice, and HSE06's are single points on the r²SCAN+rVV10 structures. Energies, gaps and charges are taken on four k-points that include Γ, after a search for lower electronic states, which also tries spin in the main method, and in the others if the gap is narrow. A gap is between the last filled and the first empty level there, a defect's included. The smooth cutoff is centred at 570 eV, or 510 eV in HSE06. The cell's edges are free and its angles held. The polar phase's long axis is a, its polar and spacer layers alternate along b, and its polar axis is c. Space groups are those of the pure oxides. The starting state was tested for a plateau by relaxing its atoms further, towards 0.001 eV/Å, and then its cell if they moved, and any fall of over 0.5 meV per formula unit was kept. The reversed states and any minimum on a route weren't tested so. The cations are in one fixed quasi-random arrangement. VASP 6.6.1 repeated the r²SCAN+rVV10 points at (¼, ¼, ¼) and 600 eV. Coordinations are Hoppe's effective ones, with their weighted bond lengths. The dopants' and vacancies' sites aren't searched again in the reversed state, so it can differ in energy. Uniform reversal is a climbing elastic band on which the rows of anions along c are held in step, as is the ions' net shift along a and b. The atoms are otherwise free. A barrier is its top over the starting state. That top wasn't tested for a second unstable direction, so a lower way may lie beside it. The polarisation is half the charge that a reversal moves along c, by Berry phases. Those phases, and the images' and the reversed state's energies, are at (¼, ¼, ¼). The steepest slope is the field along c at which the band's own path would run downhill throughout. Nothing is relaxed in a field, so it only estimates the intrinsic coercive field. Real films switch by nuclei and moving walls, at lower fields. The free path holds no atoms, and its barrier depends on the cell's size. It was searched with PET-MAD, on which its way between the saddles rests. The other methods have only the saddle that is highest in the main one.", "known_errors": ["The checks against measurements give mean differences, for r²SCAN+rVV10 unless another method is named. Our marks were set beforehand. A value's is in brackets, and changes between compositions or stresses have to be within 50% of their size, with 80% going the right way.", "The polarisation by the tetragonal route, against spontaneous ones inferred from Y-doped HfO2 films: 12% off on 3 values (mark 20%). This met our marks.", "That polarisation, against √3 times the remanent one of (111) HfO2 films with Ce, Y or Zr: 2.1 times as large on 5 values (mark 20%); the changes are 46% off; 2 of 2 go the right way. This missed our marks. A remanent value counts only the part of a film that is polar and switches.", "The steepest slope of a uniform reversal's energy against its polarisation, on the route where it's least, against the coercive fields along c of (111) HfO2 films with Ce, Y or Zr: 7.7 times as large on 5 values (mark 50%). This missed our marks. Films switch by nuclei and moving walls.", "Barriers have no measured values. Other dopants weren't checked, nor the effects of vacancies or strain.", "VASP's r²SCAN+rVV10 differs by 4% on 22 barriers (of 74 meV per formula unit on average).", "In undoped crystals, on 24 barriers (of 106 meV per formula unit on average), the differences from the RPA are 5% for r²SCAN+rVV10, 7% for r²SCAN, 5% for PBEsol, 9% for LDA and 12% for HSE06.", "The free path is searched twice, the second time harder, and the lower sound one is kept. ", "Our DFT code warns that the Berry phases' mesh is coarse, but 2×2×4 k-points changed 15 polarisations by 0.3% at most.", "Another quasi-random arrangement of the dopants changed 48 uniform barriers by 11% on average, and 37 meV per formula unit at most."], "starting_state": {"r²SCAN+rVV10": {"a_b_c_A": [5.233, 5.023, 5.048], "volume_per_cation_site_A3": 33.17, "by_element": {"Lu": {"coordination": 6.8, "bond_A": 2.224, "bader_charge_e": 2.22}, "Hf": {"coordination": 6.8, "bond_A": 2.131, "bader_charge_e": 2.73}, "Ta": {"coordination": 6.6, "bond_A": 2.046, "bader_charge_e": 3.04}, "O": {"coordination": 3.4, "bond_A": 2.127, "bader_charge_e": -1.36}}, "mean_anion_shifts_from_fluorite_A": {"tetragonal_along_a": 0.351, "polar_along_c": 0.286, "antipolar_along_c": 0.284}}, "gap_eV": {"r²SCAN+rVV10": 4.22, "HSE06": 5.39}}, "uniform_reversal": {"by the tetragonal structure": {"motion": "The threefold oxygens go back through their fluorite sites, and the same layers end polar.", "barrier_meV_per_formula_unit": {"r²SCAN+rVV10": 75.6, "r²SCAN": 74.0, "PBEsol": 70.8, "LDA": 70.6, "HSE06": 69.4, "r²SCAN+rVV10 in VASP": 78.5}, "polarisation_uC_per_cm2": {"r²SCAN+rVV10": 54.0, "r²SCAN": 51.9, "PBEsol": 54.3, "LDA": 56.8}, "steepest_slope_as_a_field_there_and_back_MV_per_cm": {"r²SCAN+rVV10": [17.3, 18.1], "r²SCAN": [17.1, 17.5], "PBEsol": [17.3, 17.9], "LDA": [17.4, 17.9]}, "reversed_state's_energy_meV_per_formula_unit": {"r²SCAN+rVV10": -2.7, "r²SCAN": -2.7, "PBEsol": -2.6, "LDA": -2.6}, "r²SCAN+rVV10": {"band": "It began as a straight one by the undistorted tetragonal structure, since a band by way of the relaxed tetragonal minimum was higher.", "anions'_mean_travel_against_the_cations_A": 0.572, "effective_charge_of_an_anion_over_that_travel_e": -1.95, "images": {"charge_switched_uC_per_cm2": [0.0, 6.9, 13.7, 20.9, 28.3, 35.7, 53.7, 72.1, 79.6, 87.1, 94.1, 100.9, 107.9], "energy_meV_per_formula_unit": [0.0, 9.2, 31.1, 55.7, 71.6, 75.5, 70.8, 75.3, 71.1, 54.2, 28.8, 6.5, -2.7], "largest_force_left_eV_per_A": 0.03}}, "top": {"r²SCAN+rVV10": {"a_b_c_A": [5.203, 5.06, 5.053], "volume_per_cation_site_A3": 33.25, "by_element": {"Lu": {"coordination": 7.2, "bond_A": 2.254, "bader_charge_e": 2.23}, "Hf": {"coordination": 6.4, "bond_A": 2.127, "bader_charge_e": 2.74}, "Ta": {"coordination": 5.2, "bond_A": 1.981, "bader_charge_e": 3.02}, "O": {"coordination": 3.2, "bond_A": 2.122, "bader_charge_e": -1.36}}, "mean_anion_shifts_from_fluorite_A": {"tetragonal_along_a": 0.287, "polar_along_c": 0.088, "antipolar_along_c": 0.057}}, "gap_eV": {"r²SCAN+rVV10": 4.27, "HSE06": 5.54}}}, "with the layers changing roles": {"motion": "The spacer layers turn polar as the polar ones turn into spacers. Halfway is the Pbcn structure, or the tetragonal one where the antipolar shift vanishes.", "barrier_meV_per_formula_unit": {"r²SCAN+rVV10": 84.1, "r²SCAN": 56.6, "PBEsol": 81.5, "LDA": 127.1, "HSE06": 43.5, "r²SCAN+rVV10 in VASP": 92.7}, "HSE06_along_the_band": {"about": "The r²SCAN+rVV10 top is image 4, where the start is 0. HSE06 was run on each inner image whose r²SCAN+rVV10 energy over the start is positive and exceeds 80% of HSE06's at that top, and its highest counts as its top. Its own path wasn't relaxed.", "energy_by_image_meV_per_formula_unit": {"2": 30.4, "3": 43.5, "4": 39.3, "5": 13.6, "6": -8.9, "7": 11.8, "8": 38.1, "9": 42.3, "10": 29.5}}, "another_way": "In r²SCAN+rVV10 this band keeps an antipolar shift halfway, as the Pbcn structure does. A second band to the same state, begun by the tetragonal structure, has a barrier of 76.7 meV per formula unit. So this route's other values aren't for the lowest way to that state.", "polarisation_uC_per_cm2": {"r²SCAN+rVV10": 54.0, "r²SCAN": 52.0, "PBEsol": 54.3, "LDA": 56.8}, "steepest_slope_as_a_field_there_and_back_MV_per_cm": {"r²SCAN+rVV10": [15.7, 15.6], "r²SCAN": [17.5, 18.3], "PBEsol": [15.5, 15.1], "LDA": [20.1, 19.6]}, "reversed_state's_energy_meV_per_formula_unit": {"PBEsol": -1.2, "LDA": -1.1}, "antipolar_shift_near_halfway_A": {"r²SCAN+rVV10": 0.4, "r²SCAN": 0.41, "PBEsol": 0.4, "LDA": 0.39}, "r²SCAN+rVV10": {"anions'_mean_travel_against_the_cations_A": 0.573, "effective_charge_of_an_anion_over_that_travel_e": -1.95, "images": {"charge_switched_uC_per_cm2": [0.0, 10.0, 20.9, 30.5, 39.4, 48.5, 53.8, 59.1, 68.2, 76.8, 86.8, 98.0, 108.1], "energy_meV_per_formula_unit": [0.0, 15.7, 50.5, 75.6, 84.2, 73.4, 61.4, 72.0, 82.9, 74.8, 49.8, 14.3], "largest_force_left_eV_per_A": 0.04}}, "top": {"r²SCAN+rVV10": {"a_b_c_A": [5.515, 4.996, 5.122], "volume_per_cation_site_A3": 35.28, "by_element": {"Lu": {"coordination": 6.1, "bond_A": 2.204, "bader_charge_e": 2.23}, "Hf": {"coordination": 5.8, "bond_A": 2.086, "bader_charge_e": 2.74}, "Ta": {"coordination": 5.6, "bond_A": 1.985, "bader_charge_e": 3.05}, "O": {"coordination": 2.9, "bond_A": 2.083, "bader_charge_e": -1.36}}, "mean_anion_shifts_from_fluorite_A": {"tetragonal_along_a": 0.484, "polar_along_c": 0.088, "antipolar_along_c": 0.317}}, "gap_eV": {"r²SCAN+rVV10": 4.63, "HSE06": 5.83}}}, "across the cation planes": {"motion": "The threefold oxygens go on through a plane of cations, by the Pbcm structure. That moves charge the opposite way to the other two routes.", "barrier_meV_per_formula_unit": {"r²SCAN+rVV10": 162.9, "r²SCAN": 176.0, "PBEsol": 165.1, "LDA": 162.1, "HSE06": 193.4, "r²SCAN+rVV10 in VASP": 166.6}, "polarisation_uC_per_cm2": {"r²SCAN+rVV10": 68.0, "r²SCAN": 69.2, "PBEsol": 67.7, "LDA": 67.3}, "steepest_slope_as_a_field_there_and_back_MV_per_cm": {"r²SCAN+rVV10": [17.6, 17.7], "r²SCAN": [18.6, 18.7], "PBEsol": [18.2, 18.4], "LDA": [18.6, 18.8]}, "reversed_state's_energy_meV_per_formula_unit": {"r²SCAN+rVV10": 0.2, "r²SCAN": 0.2, "PBEsol": 0.1, "LDA": 0.1}, "r²SCAN+rVV10": {"anions'_mean_travel_against_the_cations_A": 0.691, "effective_charge_of_an_anion_over_that_travel_e": -2.04, "images": {"charge_switched_uC_per_cm2": [0.0, 7.9, 18.5, 32.9, 49.6, 67.8, 85.5, 102.1, 116.6, 127.8, 135.9], "energy_meV_per_formula_unit": [0.0, 10.1, 42.9, 95.0, 143.4, 162.7, 144.4, 98.0, 45.7, 10.7, 0.2], "largest_force_left_eV_per_A": 0.04}}, "top": {"r²SCAN+rVV10": {"a_b_c_A": [5.26, 4.98, 4.945], "volume_per_cation_site_A3": 32.38, "by_element": {"Lu": {"coordination": 6.4, "bond_A": 2.222, "bader_charge_e": 2.21}, "Hf": {"coordination": 6.2, "bond_A": 2.116, "bader_charge_e": 2.72}, "Ta": {"coordination": 5.8, "bond_A": 1.998, "bader_charge_e": 3.02}, "O": {"coordination": 3.0, "bond_A": 2.099, "bader_charge_e": -1.35}}, "mean_anion_shifts_from_fluorite_A": {"tetragonal_along_a": 0.368, "polar_along_c": 0.617, "antipolar_along_c": 0.617}}, "gap_eV": {"r²SCAN+rVV10": 4.23, "HSE06": 5.29}}}}, "easiest_uniform_route": {"r²SCAN+rVV10": "by the tetragonal structure or with the layers changing roles (within 2 meV)", "r²SCAN": "with the layers changing roles", "note": "r²SCAN+rVV10 counts the second band with the layers changing roles. The other methods have only the first bands."}, "lowest_free_path_found": {"search": "PET-MAD relaxed 14 paths, towards 3 reversed states. The one that was kept, by its r²SCAN+rVV10 top, began as the route across the cation planes, taken by single rows of oxygen. It has 5 high summits in PET-MAD, of which r²SCAN+rVV10 refined 1. No path began from the second, lower band with the layers changing roles, which might have led to a lower one.", "barrier_meV_per_formula_unit": {"r²SCAN+rVV10": 59.4, "PBEsol": 58.5, "LDA": 57.9, "r²SCAN+rVV10 in VASP": 60.1}, "PET-MAD": {"deepest_well_on_the_way_under_both_polar_states_meV_per_formula_unit": 12}, "r²SCAN+rVV10": {"barrier_eV_per_cell": 1.9, "barrier_over_the_lowest_uniform_one": 0.79, "rows_of_oxygen_at_the_top": {"under a fifth of the way": 0, "on their way": 3, "over four fifths of the way": 5}}, "top": {"r²SCAN+rVV10": {"a_b_c_A": [5.228, 4.995, 5.04], "volume_per_cation_site_A3": 32.9, "by_element": {"Lu": {"coordination": 6.8, "bond_A": 2.223, "bader_charge_e": 2.22}, "Hf": {"coordination": 6.7, "bond_A": 2.129, "bader_charge_e": 2.73}, "Ta": {"coordination": 6.6, "bond_A": 2.045, "bader_charge_e": 3.04}, "O": {"coordination": 3.3, "bond_A": 2.123, "bader_charge_e": -1.36}}, "mean_anion_shifts_from_fluorite_A": {"tetragonal_along_a": 0.319, "polar_along_c": 0.815, "antipolar_along_c": 0.814}}, "gap_eV": {"r²SCAN+rVV10": 4.15, "HSE06": 5.33}}}, "changes": {"from": "HfO2, stress-free", "the barrier to uniform reversal by the tetragonal structure, in meV per formula unit": {"r²SCAN+rVV10": -10.0, "r²SCAN": -10.6, "PBEsol": -9.0, "LDA": -8.3, "HSE06": -10.8, "methods_agree_on_the_sign": "yes"}, "the barrier to uniform reversal with the layers changing roles, in meV per formula unit": {"r²SCAN+rVV10": -8.7, "r²SCAN": -8.9, "PBEsol": -8.8, "LDA": -7.5, "HSE06": -8.5, "methods_agree_on_the_sign": "yes"}, "the barrier to uniform reversal across the cation planes, in meV per formula unit": {"r²SCAN+rVV10": -4.8, "r²SCAN": -6.0, "PBEsol": -5.4, "LDA": -4.1, "HSE06": -6.7, "methods_agree_on_the_sign": "yes"}, "the barrier on the lowest free path found, in meV per formula unit": {"LDA": -1.8, "methods_agree_on_the_sign": "too close to tell"}, "the polarisation that reverses by the tetragonal structure, in μC/cm²": {"r²SCAN+rVV10": 0.1, "r²SCAN": -0.3, "PBEsol": -0.1, "LDA": -0.1, "methods_agree_on_the_sign": "too close to tell"}, "the polarisation that reverses across the cation planes, in μC/cm²": {"r²SCAN+rVV10": -0.2, "r²SCAN": -0.1, "PBEsol": 0.0, "LDA": -0.1, "methods_agree_on_the_sign": "too close to tell"}}, "r²SCAN+rVV10_structure_at_the_top_by_the_tetragonal_structure": {"cell_A": [[10.406, 0.0, 0.0], [0.0, 10.119, 0.0], [0.0, 0.0, 10.105]], "fractional_positions": {"Lu": "0.0053 0.0016 0.0164; 0.5048 0.4938 0.5156", "Hf": "0.0053 0.0052 0.5119; 0.9921 0.2498 0.2620; 0.9996 0.2488 0.7643; 0.0008 0.5024 0.0134; 0.0043 0.5029 0.5135; 0.9956 0.7513 0.2634; 0.9935 0.7498 0.7649; 0.2456 0.0041 0.2592; 0.2418 0.0016 0.7607; 0.2574 0.2422 0.0066; 0.2561 0.2488 0.5115; 0.2425 0.5008 0.7628; 0.2580 0.7513 0.0156; 0.2520 0.7487 0.5103; 0.5062 0.0023 0.0150; 0.5026 0.9992 0.5119; 0.5007 0.2474 0.2672; 0.4971 0.2447 0.7614; 0.5029 0.5036 0.0120; 0.5035 0.7481 0.2632; 0.7471 0.0044 0.2641; 0.7530 0.0012 0.7675; 0.7538 0.2493 0.0132; 0.7554 0.2481 0.5196; 0.7426 0.5024 0.2635; 0.7496 0.4995 0.7632; 0.7552 0.7555 0.0143; 0.7545 0.7442 0.5117", "Ta": "0.2439 0.5008 0.2606; 0.4925 0.7451 0.7583", "O": "0.1482 0.1365 0.1447; 0.1021 0.1402 0.3930; 0.1484 0.1275 0.6376; 0.1129 0.1366 0.8876; 0.0879 0.3923 0.1597; 0.1619 0.3945 0.3979; 0.0992 0.3785 0.6449; 0.1562 0.3854 0.9029; 0.1568 0.6243 0.1436; 0.1004 0.6362 0.3916; 0.1481 0.6278 0.6394; 0.0978 0.6316 0.8929; 0.1080 0.8735 0.1561; 0.1600 0.8933 0.4075; 0.0895 0.8834 0.6528; 0.1614 0.8796 0.8989; 0.3973 0.1322 0.1381; 0.3527 0.1070 0.3948; 0.3974 0.1209 0.6392; 0.3568 0.1060 0.8920; 0.3330 0.3813 0.1487; 0.3996 0.3537 0.3979; 0.3477 0.3689 0.6535; 0.4097 0.3562 0.9067; 0.4006 0.6272 0.1410; 0.3425 0.6104 0.3852; 0.3967 0.6282 0.6458; 0.3481 0.6118 0.8936; 0.3542 0.8808 0.1429; 0.4088 0.8533 0.4055; 0.3410 0.8652 0.6538; 0.4161 0.8529 0.8992; 0.6457 0.1282 0.1408; 0.6014 0.1264 0.3911; 0.6486 0.1166 0.6388; 0.6039 0.1403 0.8951; 0.5863 0.3853 0.1541; 0.6584 0.3744 0.3964; 0.6078 0.3688 0.6556; 0.6592 0.3988 0.9114; 0.6501 0.6277 0.1356; 0.6068 0.6321 0.3878; 0.6477 0.6306 0.6477; 0.5915 0.6447 0.8895; 0.6007 0.8802 0.1507; 0.6572 0.8843 0.4043; 0.5839 0.8730 0.6570; 0.6578 0.8961 0.9075; 0.8896 0.1279 0.1439; 0.8518 0.1162 0.3949; 0.9006 0.1222 0.6413; 0.8537 0.1270 0.8867; 0.8412 0.3727 0.1501; 0.9093 0.3625 0.4064; 0.8511 0.3695 0.6516; 0.9067 0.3680 0.9006; 0.9013 0.6257 0.1395; 0.8528 0.6146 0.3915; 0.8983 0.6207 0.6404; 0.8463 0.6199 0.8925; 0.8489 0.8705 0.1533; 0.9085 0.8632 0.4042; 0.8380 0.8669 0.6491; 0.8992 0.8658 0.8951"}}, "run_times": ["tighter r²SCAN+rVV10 relaxations of the phases in our DFT code, 16 runs (96 atoms): 67 to 328 s each on 8 vCPUs (AMD EPYC, Intel Xeon).", "one route's r²SCAN+rVV10 relaxations and elastic bands in our DFT code, with starts and steps from PET-MAD, 5 runs (96 atoms): 508 to 1,395 s each on 8 vCPUs (AMD EPYC).", "a search for paths with PET-MAD, and its r²SCAN+rVV10 saddles in our DFT code, 2 runs (96 atoms): 755 to 1,268 s each on 16 vCPUs (AMD EPYC).", "r²SCAN+rVV10 single points in our DFT code, with a search for lower electronic states and Bader charges (96 atoms): 1,453 s on 8 vCPUs (AMD EPYC).", "the phases, bands and saddle relaxed again in r²SCAN, in our DFT code, with steps from PET-MAD (96 atoms): 1,541 s on 8 vCPUs (AMD EPYC).", "tighter r²SCAN relaxations of the phases in our DFT code (96 atoms): 489 s on 8 vCPUs (AMD EPYC 9755).", "r²SCAN single points in our DFT code, with a search for lower electronic states (96 atoms): 1,578 s on 8 vCPUs (AMD EPYC 9755).", "the phases, bands and saddle relaxed again in PBEsol, in our DFT code, with steps from PET-MAD (96 atoms): 1,104 s on 8 vCPUs (AMD EPYC).", "tighter PBEsol relaxations of the phases in our DFT code (96 atoms): 332 s on 8 vCPUs (AMD EPYC 9755).", "PBEsol single points in our DFT code, with a search for lower electronic states (96 atoms): 360 s on 8 vCPUs (AMD EPYC 9755).", "the phases, bands and saddle relaxed again in LDA, in our DFT code, with steps from PET-MAD (96 atoms): 1,487 s on 8 vCPUs (AMD EPYC).", "tighter LDA relaxations of the phases in our DFT code (96 atoms): 231 s on 8 vCPUs (AMD EPYC 9755).", "LDA single points in our DFT code, with a search for lower electronic states (96 atoms): 358 s on 8 vCPUs (AMD EPYC 9755).", "HSE06 single points in our DFT code, with a search for lower electronic states, 2 runs (96 atoms): 84 to 104 s each on one H100.", "r²SCAN+rVV10 single points in our DFT code, with a search for lower electronic states and Berry phases (96 atoms): 1,954 s on 8 vCPUs (AMD EPYC).", "r²SCAN single points in our DFT code, with a search for lower electronic states and Berry phases (96 atoms): 3,153 s on 8 vCPUs (AMD EPYC 9755).", "PBEsol single points in our DFT code, with a search for lower electronic states and Berry phases (96 atoms): 776 s on 8 vCPUs (AMD EPYC 9755).", "LDA single points in our DFT code, with a search for lower electronic states and Berry phases (96 atoms): 905 s on 8 vCPUs (AMD EPYC 9755).", "r²SCAN+rVV10 single points in our DFT code, with a search for lower electronic states, 3 runs (96 atoms): 134 to 269 s each on 16 vCPUs (AMD EPYC)."]}